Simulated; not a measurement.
{"formula": "CrMn6Ga3", "space_group": "P2_1/m", "property": "magnetic ground state among collinear orders", "method": {"name": "r²SCAN", "program": "dft", "known_error": "On metals of V to Ni other than oxides and halides in our tests, it told rightly whether a magnet has a net moment or is an antiferromagnet in 82 of 96, made strong magnets' net moments 14% too large on average, and gave moments to 13 of 22 that have no magnetic order. Its competing phases and elements may have used any of our builds. Put on one zero, their energies agreed within 0.13 meV per atom in nine of ten, but about one magnetic run in fifty ended in another state."}, "notes": ["The moments are spins alone, and a site's is that within a sphere whose radius is about 0.4 of its atom's shortest bond.", "A label such as Mn1 counts that element's sites, in the structure's order.", "Moments that are too large can reverse the polarisation's sign, as they do in iron.", "r²SCAN puts the magnetic metals Cr, Fe and Co too low in energy beside many of their compounds, so one that has been made can seem unstable, most of all where that element is among its competing phases.", "In our tests r²SCAN made most magnetic metals' net moments too large, a few by over half. A weak moment can be several times too large, and even a large one may not be real.", "r²SCAN's large moments on Mn made several metals' volumes over 5% too large in our tests."], "caution": "Some of these results are doubtful; see the notes after them.", "values": {"magnetic_order": "ferrimagnetic", "kind_of_order_is_decided_in_this_method": true, "net_moment_μB_per_formula_unit": 11.2, "magnetisation_T": 0.9, "site_moments_μB": {"Cr": -3.1, "Mn1": 3.66, "Mn2": 3.68, "Mn3": 3.69, "Mn4": 3.66, "Mn5": -3.77, "Mn6": 3.66, "Ga1": -0.09, "Ga2": -0.08, "Ga3": -0.11}, "spin_polarisation_at_fermi_level_percent": -5, "list_of_orders": [{"order": "the ground state's order (spins opposed in all of the Cr–Mn2 pairs at 2.62 Å, all of the Cr–Mn6 pairs at 2.63 Å, all of the Cr–Mn4 pairs at 2.65 Å, all of the Mn2–Mn5 pairs at 2.69 Å, all of the Mn3–Mn5 pairs at 2.70 Å and all of the Cr–Mn1 pairs at 2.71 Å)", "energy_meV_per_magnetic_atom": -277}, {"order": "spins opposed in all of the Cr–Mn2 pairs at 2.62 Å, all of the Cr–Mn6 pairs at 2.63 Å, all of the Cr–Mn4 pairs at 2.65 Å, all of the Mn2–Mn5 pairs at 2.69 Å, none of the Mn3–Mn5 pairs at 2.70 Å and all of the Cr–Mn1 pairs at 2.71 Å", "energy_meV_per_magnetic_atom": -259}, {"order": "Cr opposed to Mn (spins opposed in all of the Cr–Mn2 pairs at 2.62 Å, all of the Cr–Mn6 pairs at 2.63 Å, all of the Cr–Mn4 pairs at 2.65 Å, none of the Mn2–Mn5 pairs at 2.69 Å, none of the Mn3–Mn5 pairs at 2.70 Å and all of the Cr–Mn1 pairs at 2.71 Å)", "energy_meV_per_magnetic_atom": -201}, {"order": "parallel spins (2.4 μB on Cr)", "energy_meV_per_magnetic_atom": 0}]}, "structure": {"cell": {"a": 7.276, "b": 4.458, "c": 9.689, "beta": 112.61}, "sites": [["Cr", "2e", 0.0414, 0.25, 0.4176], ["Mn", "2e", 0.1361, 0.25, 0.7173], ["Mn", "2e", 0.3339, 0.25, 0.3233], ["Mn", "2e", 0.5384, 0.25, 0.9242], ["Mn", "2e", 0.7451, 0.25, 0.5224], ["Mn", "2e", 0.8392, 0.25, 0.8259], ["Mn", "2e", 0.9351, 0.25, 0.1261], ["Ga", "2e", 0.23, 0.25, 0.0236], ["Ga", "2e", 0.442, 0.25, 0.6233], ["Ga", "2e", 0.6427, 0.25, 0.2264]], "relaxed_in": "r²SCAN", "starting_structure": "a calculated one from the Alexandria database"}, "ground_state": {"method": "r²SCAN", "program": "dft", "energy_above_hull_meV_per_atom": 36}, "notes_on_the_results": {"notes": ["By their coarse meshes of k-points, the list's energies can be several meV off.", "The polarisation is averaged over about 0.1 eV, and is negative since it favours the minority spin.", "Spins are opposed in all of the Cr–Mn2 pairs at 2.62 Å and in all of the Cr–Mn6 pairs at 2.63 Å.", "This is the lowest state found from 76 collinear starts. The list's distances and energies, per Cr or Mn atom, are from rougher runs with fewer k-points, on one structure close to the final one. With the two compared states relaxed and with the full k-points, this state lies 70 meV per Cr or Mn atom below the state that parallel spins led to. Some spins of a parallel start turned over by themselves, so there is no relaxed parallel state to compare with. The list leaves out further states, from −197 up."]}}